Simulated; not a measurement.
{"formula": "Sc2Zn3Al3", "space_group": "Amm2", "property": "orbital make-up of the electronic states", "method": {"name": "r²SCAN, with Löwdin's projections of the states", "program": "our DFT code", "known_error": "In our tests on 61 crystals, our DFT code and VASP agreed within 0.05 eV on a centre and 1 point on a share nine times in ten, but another choice of orbitals often changes a share by 10 to 60% of itself, and typically moves a centre by 0.1 eV, or by 0.3 for an early metal's d and 0.7 for a metal's p."}, "notes": ["Our DFT code projects the states on free atoms' orbitals, made orthogonal by Löwdin's method, and our own script averages over energy, so counts and shares are approximate.", "A shell's centre is the mean energy of the middle 80% of its filled states, over all its element's atoms, and its marks are the means around their 10% and 90% points. Its count includes its share of the bonds, so a formally empty shell has one too.", "In our tests against measurement (in arXiv:1505.05245 and arXiv:2007.11150), r²SCAN put the d states of Zn and Cd 1.6 to 3.2 eV too high.", "Energies are from the Fermi level, and states are counted down to −17 eV. A shell may have gaps between its marks, so its centre is a mean and needn't be a level. Weight in a distant band can pull a mark far out, and the centre too.", "Densities of states are of both spins, and are converged to about 5%, except beside narrow peaks and in dips. Those at the Fermi level are averaged over about 0.1 eV, so beside a steep edge they take in its tail.", "The rest of the states lies in shells that aren't named, such as most elements' outer s, or in no orbital, as between the atoms. Most metals' empty p shells aren't projected on, so their neighbours' counts and shares take in part of that weight.", "The d shell of Sc is wide enough to take in part of the neighbours' states, so its weight in the filled states and at the Fermi level can be too high."], "caution": "The crystal's structure or ground state is in some doubt; see the notes after the results.", "structure": {"cell": {"a": 4.55, "b": 5.805, "c": 10.047}, "sites": [["Sc", "2a", 0, 0, 0], ["Sc", "2b", 0.5, 0, 0.3391], ["Zn", "2a", 0, 0, 0.5105], ["Zn", "4e", 0.5, 0.244, 0.5903], ["Al", "2b", 0.5, 0, 0.8281], ["Al", "4d", 0, 0.2404, 0.7465]], "relaxed_in": "r²SCAN", "starting_structure": "a calculated one from the Open Quantum Materials Database"}, "values": {"filled_shells": {"Sc 3d": {"electrons_per_atom": 2.3, "centre_eV": -1.78, "lower_mark_eV": -5.2, "upper_mark_eV": -0.3}, "Zn 3d": {"electrons_per_atom": 9.9, "centre_eV": -7.5, "lower_mark_eV": -7.8, "upper_mark_eV": -7.2}, "Al 3p": {"electrons_per_atom": 2.6, "centre_eV": -3.44, "lower_mark_eV": -7.5, "upper_mark_eV": -0.7}}, "states_at_the_fermi_level_per_eV_per_atom": 0.39, "mean_states_per_eV_per_atom_in_ranges_from_the_fermi_level": {"−1.5 to 0 eV": 0.46, "−0.3 to 0 eV": 0.46, "0 to 0.3 eV": 0.36, "0 to 1.5 eV": 0.4}, "shares_at_the_fermi_level_percent": {"Sc 3d": 45, "Al 3p": 27, "Zn 3d": 1, "the rest": 27}, "states_at_the_fermi_level_per_eV_per_atom_of_its_element": {"Sc 3d": 0.71, "Zn 3d": 0.014, "Al 3p": 0.28}}, "ground_state": {"method": "r²SCAN", "program": "our DFT code", "energy_above_hull_meV_per_atom": 52, "magnetic_order": "none"}, "notes_on_the_results": {"notes": ["Within 1.5 eV of the Fermi level the density of states, per eV and atom and averaged over about 0.1 eV, is highest (0.60) at −0.85 eV. Within 1.5 eV of the Fermi level it is lowest (0.29) at +0.70 eV.", "The remaining notes are on the crystal's structure and ground state.", "Another structure of this formula, one from Alexandria in space group Pmmm, lies 25 meV per atom below the crystal."]}, "run_times": {"this_property": ["Our DFT code, r²SCAN single point with density of states (8 atoms, 392 k-points, 2,535-point k-mesh for the density of states): 58 s on 16 vCPUs (Intel Xeon)."]}}